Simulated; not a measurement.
{"formula": "Cu2HgGeTeS3", "space_group": "Cm", "property": "effective masses", "method": {"name": "r²SCAN without spin–orbit coupling or phonons, as the bare bands' conductivity masses, averaged over each edge's carriers at 300 K", "program": "The DFT code and BoltzTraP2 26.3.1"}, "notes": ["A carrier's mass is the harmonic mean over directions.", "The distance to the next band is the least at one k-point, among the states within 0.1 eV of the edge.", "A density-of-states mass gives the effective density of states at 300 K, and can lie under the conductivity mass where a band isn't parabolic.", "Spin–orbit coupling on its heavy atoms can change the masses markedly.", "The remaining notes are on the crystal's structure and ground state.", "r²SCAN puts Cu's and Ag's filled d levels too high, so such a compound's gap is typically 0.6 to 1.1 eV too narrow, and can close."], "caution": "Some of these results are doubtful; see the notes after them.", "values": {"electron_mass_mₑ": 0.094, "electron_masses_by_direction_mₑ": {"at 13° from [101]": 0.084, "along b": 0.098, "along [10−1]": 0.1}, "electron_density_of_states_mass_mₑ": 0.082, "effective_density_of_conduction_states_at_300_K_per_cm3": 5.9e+17, "conduction_bottom_at": "Γ", "distance_to_the_next_conduction_band_eV": 1.88, "hole_mass_mₑ": 0.84, "hole_masses_by_direction_mₑ": {"along b": 0.47, "at 7° from the normal to the ab plane": 1.0, "at 7° from a": 2.1}, "hole_density_of_states_mass_mₑ": 1.7, "effective_density_of_valence_states_at_300_K_per_cm3": 5.7e+19, "valence_top_at": "Γ", "distance_to_the_next_valence_band_eV": 0.01}, "structure": {"cell": {"a": 8.054, "b": 8.013, "c": 6.686, "beta": 125.65}, "sites": [["Cu", "4b", 0, 0.223, 0], ["Hg", "2a", 0.4894, 0, 0.4715], ["Ge", "2a", 0.9614, 0, 0.4617], ["Te", "2a", 0.3535, 0, 0.764], ["S", "2a", 0.8818, 0, 0.7364], ["S", "4b", 0.3461, 0.2755, 0.2049]], "relaxed_in": "r²SCAN", "starting_structure": "a calculated one from the Open Quantum Materials Database"}, "ground_state": {"method": "r²SCAN", "program": "dft", "energy_above_hull_meV_per_atom": 73, "magnetic_order": "none"}, "notes_on_the_results": {"notes": ["The gap of these bands, 0.20 eV, is well under HSE06's with spin–orbit coupling, 0.79, so a light band's mass is probably too light."], "on_the_method": {"known_error": "These bands' gap is far from HSE06's, which our tests don't cover, and a light band's mass can then be off by a factor of two or more."}}, "run_times": {"this_property": ["r²SCAN single point with band energies (8 atoms, 128 k-points, bands at 86 k-points): 32 s on 4 vCPUs (AMD EPYC).", "r²SCAN single point with band energies, 4 runs (8 atoms, 128 k-points): from 19 s (bands at 259 k-points) to 25 s (bands at 320 k-points) on 16 vCPUs (AMD EPYC), summing to 89 s.", "BoltzTraP2, band interpolation and Boltzmann transport (8 atoms, 4 bands, 600 irreducible k-points): 4 s on 4 vCPUs (AMD EPYC).", "Together these used 26 vCPU-minutes."]}}